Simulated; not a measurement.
{"formula": "CsC6", "space_group": "P6_3/mmc", "property": "relaxed structure and formation energy", "method": {"name": "r²SCAN", "program": "dft", "known_error": "On alloys and other crystals with few anions or none in our tests, it missed measured formation enthalpies by 0.05 eV per atom and volumes by 1.5% on average. Its competing phases and elements may have used any of our builds. Put on one zero, their energies agreed within 0.13 meV per atom in nine of ten, but about one magnetic run in fifty ended in another state."}, "notes": ["A learned potential took the relaxation's first steps, and DFT finished it. No distortion of lower symmetry was looked for, except any that an order of spins or orbitals brings, so the crystal may be unstable against one.", "The hull is built from a list of measured and predicted phases of these elements, in the same method. Most of those were relaxed by a learned potential and then loosely by DFT, which in a few left the potential's cell as it was.", "The states at the Fermi level are averaged over about 0.1 eV.", "The formation energy is relative to bcc Cs and graphite."], "values": {"formation_energy_eV_per_atom": -0.073, "energy_above_hull_meV_per_atom": 5, "cohesive_energy_eV_per_atom": 6.7, "band_gap_eV": 0.0, "states_at_fermi_level_per_eV_per_atom": 0.22, "unenhanced_sommerfeld_coefficient_mJ_per_K2_per_mol_of_atoms": 0.52, "density_g_per_cm3": 3.58, "volume_Å3_per_atom": 13.58, "magnetic_order": "none", "dimensions_of_bonding": 3, "is_polar": false, "nearest_neighbours_Å": {"C–C": 1.43, "Cs–C": 3.29}, "neighbours": {"Cs": "12 C at 3.29 Å", "C": "3 C at 1.43 Å and 2 Cs at 3.29 Å"}, "lowest_mixture_of_other_formulas": [{"formula": "CsC8", "space_group": "Fddd", "share_of_atoms": 0.964, "formation_energy_eV_per_atom": -0.08, "structure_is_by_analogy": true}, {"formula": "Cs", "share_of_atoms": 0.036}], "energy_above_that_mixture_meV_per_atom": 5}, "structure": {"cell": {"a": 4.301, "c": 11.864}, "sites": [["Cs", "2c", "1/3", "2/3", 0.25], ["C", "12i", 0.3334, 0, 0]], "relaxed_in": "r²SCAN", "before_relaxation": {"source": "a calculated one from the Open Quantum Materials Database", "space_group": "P6_3/mmc", "cell": {"a": 4.316, "c": 11.764}, "sites": [["Cs", "2c", "1/3", "2/3", 0.25], ["C", "12i", 0.3333, 0, 0]]}}, "notes_on_the_results": {"notes": ["Another structure of this formula, one built by analogy with a form of LiC₆, in space group P6/mmm, lies 3 meV per atom above the crystal, which counts as a tie, and has nearly the same volume.", "The relaxed crystal is itself among the listed phases, one from OQMD.", "No moments survive from a start with parallel spins. The first, coarse run had moments, which died in the relaxation."]}, "run_times": {"relaxation_and_ground_state": ["The learned potential PET-MAD, first guess at the structure, which DFT may not use (14 atoms): 13 s on 4 vCPUs (AMD EPYC).", "r²SCAN single point, 4 runs (14 atoms): from 7 s (192 k-points, light settings) to 24 s (720 k-points) on 4 vCPUs (Intel Xeon), summing to 49 s.", "r²SCAN relaxation, 2 runs (14 atoms, 5 steps): 6 s (324 k-points, spin-polarised) and 26 s (720 k-points) on 16 vCPUs.", "r²SCAN single point with band energies (14 atoms, 324 k-points, bands at 120 k-points): 6 s on 16 vCPUs (AMD EPYC).", "Together these used 14 vCPU-minutes."]}}